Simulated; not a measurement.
{"formula": "Cr2Pu5S12", "space_group": "C2/m", "property": "magnetic ground state among collinear orders", "method": {"name": "r²SCAN", "program": "dft", "known_error": "On compounds of Ce, Yb and the actinides in our tests, it told rightly whether a magnet has a net moment or is an antiferromagnet in 29 of 41, and gave moments to 30 of 43 that have no magnetic order."}, "notes": ["The moments are spins alone, and a site's is that within a sphere whose radius is about 0.4 of its atom's shortest bond.", "A label such as Pu1 counts that element's sites, in the structure's order.", "The values with spin–orbit coupling rest on a further run, with no atom moved and the spins started along c. All the others leave it out. A small change in an actinide's spin doesn't show that the coupling matters little.", "A partly filled 5f shell has several states in r²SCAN, and a calculation can end in one that is up to 0.1 eV per atom above the lowest, with another gap and another ranking of the magnetic orders.", "The moments on plutonium are the spins alone, without the orbital moment, which opposes the spin and is usually as large or larger. The real moments on plutonium, and their order, may be quite different, or they may vanish. With five 5f electrons plutonium's real moment is about 1 μB at most, and with six it is zero, so a larger spin here doesn't mean a larger real moment.", "r²SCAN puts the filled 5f levels of plutonium too high and the empty ones too low, so the real gap may be much wider than r²SCAN's.", "With spin–orbit coupling a gap in r²SCAN is usually too narrow, so it needn't be nearer the real one than the gap without."], "caution": "Some of these results are doubtful; see the notes after them.", "structure": {"cell": {"a": 15.106, "b": 6.954, "c": 8.496, "beta": 105.74}, "sites": [["Cr", "4g", 0, 0.2485, 0], ["Pu", "2c", 0, 0, 0.5], ["Pu", "4i", 0.3054, 0, 0.653], ["Pu", "4i", 0.3156, 0, 0.1571], ["S", "4i", 0.0014, 0, 0.8111], ["S", "4i", 0.4971, 0, 0.7987], ["S", "8j", 0.1508, 0.2465, 0.5731], ["S", "8j", 0.165, 0.252, 0.084]], "relaxed_in": "r²SCAN", "starting_structure": "a calculated one from the Alexandria database"}, "values": {"magnetic_order": "ferromagnetic", "kind_of_order_is_decided_in_this_method": false, "net_moment_μB_per_formula_unit": 28.0, "magnetisation_T": 0.76, "site_moments_μB": {"Cr": 2.64, "Pu1": 4.26, "Pu2": 4.45, "Pu3": 4.39, "S1": -0.16, "S2": -0.09, "S3": -0.11, "S4": -0.12}, "with_spin_orbit": {"sizes_of_spin_moments_μB": {"Cr": 2.65, "Pu": {"from": 4.06, "to": 4.25}, "S": 0.1}, "net_spin_moment_μB_per_formula_unit": 27.24}, "without_it_on_the_same_k_points": {"sizes_of_spin_moments_μB": {"Cr": 2.64, "Pu": {"from": 4.26, "to": 4.45}, "S": 0.12}, "net_spin_moment_μB_per_formula_unit": 28.0}, "list_of_orders_from_another_structure_or_filling": [{"order": "spins opposed in none of the Cr–Cr pairs at 3.44 Å, all at 3.48 Å, none of the Cr–Pu1 pairs at 4.60 Å, none of the Cr–Pu3 pairs at 4.91 Å and all of the Pu2–Pu3 pairs at 5.49 Å", "energy_meV_per_magnetic_atom": -0.9}, {"order": "parallel spins", "energy_meV_per_magnetic_atom": 0}, {"order": "spins opposed in all of the Cr–Cr pairs at 3.44 Å, all at 3.48 Å, half of the Cr–Pu1 pairs at 4.60 Å, half of the Cr–Pu3 pairs at 4.91 Å and none of the Pu2–Pu3 pairs at 5.49 Å", "energy_meV_per_magnetic_atom": 0.9}, {"order": "spins opposed in none of the Cr–Cr pairs at 3.44 Å, all at 3.48 Å, none of the Cr–Pu1 pairs at 4.60 Å, all of the Cr–Pu3 pairs at 4.91 Å and all of the Pu2–Pu3 pairs at 5.49 Å", "energy_meV_per_magnetic_atom": 4.9}, {"order": "Cr opposed to Pu (spins opposed in none of the Cr–Cr pairs at 3.44 Å, none at 3.48 Å, all of the Cr–Pu1 pairs at 4.60 Å, all of the Cr–Pu3 pairs at 4.91 Å and none of the Pu2–Pu3 pairs at 5.49 Å)", "energy_meV_per_magnetic_atom": 49}]}, "ground_state": {"method": "r²SCAN", "program": "dft", "energy_above_hull_meV_per_atom": 6}, "notes_on_the_results": {"notes": ["By their coarse meshes of k-points, the list's energies can be several meV off.", "The runs in the list of orders had another structure, spin state or filling of the orbitals than the ground state, so their energies don't measure the coupling of its spins.", "The magnetic order is undecided, since an order that lay near or below parallel spins in rougher runs has no final run on this structure. The values are for the lowest that has one. The pairs that S bridges at over 140° are Cr–S–Pu at 4.90 Å (141°); and Pu–S–Pu at 5.51 Å (163°).", "This is the lowest state found from 48 collinear starts. The list's distances and energies, per Cr or Pu atom, are from rougher runs with fewer k-points, on the structure to which parallel spins first relaxed. With the two compared states relaxed and with the full k-points, the best other state (spins opposed in all of the Cr–Cr pairs at 3.44 Å, all at 3.48 Å, half of Cr–Pu1 at 4.60 Å, half of Cr–Pu3 at 4.91 Å and none of Pu2–Pu3 at 5.49 Å) lies 19.1 meV per Cr or Pu atom higher. The list leaves out further states, from +1.5 up.", "Parallel spins gain 28 meV per Cr or Pu atom by a distortion that changes the crystal's symmetry, to which an opposed order led. Much of that gain may come from another filling of the f orbitals, and not from the atoms' moves.", "A distortion to a lower symmetry shifts atoms by up to 0.05 Å, which is averaged out in the structure that is given. Before that averaging, Pu3 has 7 S at 2.73 to 2.84 Å; Pu2 has 7 S at 2.76 to 2.84 Å.", "Another order, which lay 0.9 meV per Cr or Pu atom below parallel spins in the rougher runs, has no final run on this state's structure. So their lead may be smaller."]}}